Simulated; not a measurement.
{"formula": "C12H16N6O6", "space_group": "P2_1/c", "property": "band gap", "method": {"name": "HSE06, without phonons or spin–orbit coupling, but for the values that name the coupling", "program": "dft", "known_error": ""}, "structure": {"cell": {"a": 6.958, "b": 15.284, "c": 6.669, "beta": 99.25}, "sites": [["C", "4e", 0.0531, 0.1784, 0.4112], ["C", "4e", 0.0699, 0.2313, 0.9093], ["C", "4e", 0.1056, 0.0012, 0.9852], ["C", "4e", 0.2768, 0.0533, 0.5104], ["C", "4e", 0.2973, 0.0232, 0.7287], ["C", "4e", 0.3486, 0.2183, 0.5287], ["H", "4e", 0.0421, 0.6844, 0.6456], ["H", "4e", 0.0686, 0.6354, 0.1349], ["H", "4e", 0.1747, 0.5628, 0.5213], ["H", "4e", 0.156, 0.0185, 0.4205], ["H", "4e", 0.1867, 0.0507, 0.0836], ["H", "4e", 0.3582, 0.5434, 0.2409], ["H", "4e", 0.3926, 0.0663, 0.8318], ["H", "4e", 0.4078, 0.0411, 0.4467], ["O", "4e", 0.1071, 0.0231, 0.7793], ["O", "4e", 0.3707, 0.6424, 0.8666], ["O", "4e", 0.3669, 0.7155, 0.3407], ["N", "4e", 0.2317, 0.1464, 0.4863], ["N", "4e", 0.2546, 0.2073, -0.0167], ["N", "4e", 0.451, 0.7148, 0.8883]], "relaxed_in": "r²SCAN+rVV10", "starting_structure": "a measured one from the Crystallography Open Database"}, "values": {"band_gap_eV": 3.05, "gap_type": "direct", "valence_top_at": "Γ", "conduction_bottom_at": "Γ", "least_direct_gap_eV": 3.05, "band_gap_with_spin_orbit_eV": 3.05}, "ground_state": {"method": "r²SCAN+rVV10", "program": "dft", "energy_above_hull_meV_per_atom": 414, "band_gap_eV": 2.32, "magnetic_order": "none"}, "notes_on_the_results": {"notes": ["Spin–orbit coupling doesn't change the gap in r²SCAN on this structure, and so is taken not to change HSE06's.", "The remaining notes are on the crystal's structure and ground state.", "Its volume ends 5% smaller than in the measured structure from which it began. The calculation leaves out thermal and zero-point expansion.", "Another structure of this formula, in space group P-1, made of separate C₄H₅ON₃ and C₄H₆O₄ groups, lies 281 meV per atom below the crystal."]}, "run_times": {"this_property": ["HSE06 single point with band energies (80 atoms, 16 k-points, bands at 4 k-points): 83 s on 32 vCPUs (Intel Xeon).", "r²SCAN single point, 2 runs (80 atoms): 8 s (16 k-points) and 16 s (60 k-points) on 16 vCPUs (AMD EPYC).", "r²SCAN single point with band energies, 2 runs (80 atoms, 16 k-points): 12 s (bands at 6 k-points) and 28 s (bands at 46 k-points) on 16 vCPUs (AMD EPYC).", "r²SCAN+SOC single point with band energies (80 atoms, 16 k-points, with a search for the band edges over many further k-points): 52 s on 16 vCPUs (Intel Xeon).", "Together these used 75 vCPU-minutes.", "Of these, the runs added for a study of the band edges with spin–orbit coupling (methods run: r²SCAN, r²SCAN+SOC) used 31 vCPU-minutes.", "A calculation may also rest on runs that weren't added for it."]}}